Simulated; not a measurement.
{"formula": "LaRhIrGe2", "space_group": "I-4m2", "property": "plasma frequency and Fermi velocity", "method": {"name": "r²SCAN", "program": "The DFT code and BoltzTraP2 26.3.1", "known_error": "In our tests on 28 metals, its plasma frequencies missed the measured ones by 13% in the median and were mostly too high, most of all in the magnets Fe and FeSn, at 1.7 and 2.6 times the measured."}, "notes": ["BoltzTraP2 interpolated the bands from 525 irreducible k-points. The sums over the Fermi surface are at 300 K, without spin–orbit coupling. The plasma frequency is Drude's, unscreened. All electrons are taken to have one mean free path λ, which isn't calculated. Correlations that make electrons heavier are left out."], "values": {"plasma_frequency_eV": 4.03, "rms_fermi_velocity_1e5_m_per_s": 5.89, "resistivity_times_mean_free_path_1e-16_ohm_m2": 18.7, "lowest_plasma_frequency_eV": 3.05, "highest_plasma_frequency_eV": 5.49, "resistivity_times_mean_free_path_along_best_axis_1e-16_ohm_m2": 10.7, "resistivity_times_mean_free_path_along_worst_axis_1e-16_ohm_m2": 29.9}, "structure": {"cell": {"a": 4.189, "c": 10.66}, "sites": [["La", "2a", 0, 0, 0], ["Rh", "2c", 0, 0.5, 0.25], ["Ir", "2d", 0, 0.5, 0.75], ["Ge", "4e", 0, 0, 0.3721]], "relaxed_in": "r²SCAN", "starting_structure": "a calculated one from the Alexandria database"}, "ground_state": {"method": "r²SCAN", "program": "dft", "energy_above_hull_meV_per_atom": 2, "magnetic_order": "none"}, "notes_on_the_results": {"notes": ["The plasma frequency is 3.05 eV in the ab plane and 5.49 along c, with a root mean square of 4.03. On their own k-mesh, these sums have 0.34 states per eV and atom at the Fermi level.", "The resistivity times λ is 29.9 × 10⁻¹⁶ Ω m² in the ab plane and 10.7 along c, with a harmonic mean of 18.7."]}, "run_times": {"this_property": ["r²SCAN single point with band energies, 4 runs (5 atoms, 512 k-points): from 14 s (bands at 89 k-points) to 26 s (bands at 320 k-points) on 4 vCPUs (AMD EPYC), summing to 83 s.", "r²SCAN single point with band energies (5 atoms, 512 k-points, bands at 525 k-points): 22 s on 16 vCPUs (AMD EPYC).", "BoltzTraP2, band interpolation and Boltzmann transport, 3 runs (5 atoms, 5 bands): from 5 s (89 irreducible k-points) to 9 s (525 irreducible k-points) on 4 vCPUs (AMD EPYC), summing to 20 s.", "Together these used 13 vCPU-minutes."]}}